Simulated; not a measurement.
{"formula": "Ca6Bi2ON", "space_group": "Fm-3m", "property": "Bader charges", "method": {"name": "r²SCAN, with Bader's analysis of the density", "program": "our DFT code", "known_error": "In our tests on over 100 crystals, our DFT code's and VASP's mean charges of an element differed by 0.01 e in the median, and by about 0.3 e at most, in perchlorates, where our DFT code's match a calculation with all the electrons."}, "notes": ["A Bader charge is not an oxidation state: in a salt it's usually smaller, and in an alloy it also counts how the atoms share the space.", "Our own script averages the atoms' charges, and gives any maximum of the density on a bond between two like atoms of a non-metal or metalloid to those atoms.", "Electrons between the atoms, as in an electride, count as an atom's unless the density has a maximum there.", "The values leave out spin–orbit coupling."], "values": {"mean_charges_e": {"Ca": 1.35, "Bi": -2.22, "O": -1.58, "N": -2.05}, "mean_basin_volumes_Å3": {"Ca": 14.6, "Bi": 52.9, "O": 17.2, "N": 19.4}}, "structure": {"cell": {"a": 9.723}, "sites": [["Ca", "24e", 0.2525, 0, 0], ["Bi", "8c", 0.25, 0.25, 0.25], ["O", "4a", 0, 0, 0], ["N", "4b", 0.5, 0.5, 0.5]], "relaxed_in": "r²SCAN", "starting_structure": "a calculated one from the Alexandria database"}, "ground_state": {"method": "r²SCAN", "program": "our DFT code", "energy_above_hull_meV_per_atom": 47, "magnetic_order": "none"}, "run_times": {"this_property": ["Our DFT code, r²SCAN single point with Bader charges (10 atoms, 7×7×7 k-mesh): 9 s on 4 vCPUs (AMD EPYC)."]}}